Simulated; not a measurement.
{"formula": "C13H13BrO3", "space_group": "Cc", "property": "relaxed structure and formation energy", "method": {"name": "r²SCAN+rVV10", "program": "dft", "known_error": "On molecular and organic crystals with hydrogen in our tests, none with a Hubbard U, it put 14 formation energies 0.1 eV per atom below their measured enthalpies, and made volumes 5% too small, on average. Its competing phases and elements may have used any of our builds. Put on one zero, their energies agreed within 0.13 meV per atom in nine of ten, but about one magnetic run in fifty ended in another state."}, "notes": ["The hull is built from a list of measured and predicted phases of these elements, in the same method. Most of those were relaxed by a learned potential and then loosely by DFT, which in a few left the potential's cell as it was.", "The formation energy leaves out zero-point energy, which matters with so much hydrogen.", "The cohesive energy is relative to free atoms, and not to free molecules.", "An organic compound can lie far above the hull and still keep, since its bonds change only over high barriers.", "The groups are judged by their atoms' distances, and leave out bonds to metals.", "A label such as C1 counts that element's sites, in the structure's order.", "The formation energy is relative to graphite, H₂ molecules, O₂ molecules and solid Br₂.", "Our list of phases has no other structure of this formula, so none was compared.", "In a crystal of molecules, the gap in r²SCAN+rVV10 was typically 35 to 45% narrower than by G₀W₀ in our tests."], "structure": {"cell": {"a": 7.133, "b": 15.43, "c": 10.409, "beta": 102.6}, "sites": [["C", "4a", 0, 0.0305, 0], ["C", "4a", -0.0021, 0.3865, 0.9258], ["C", "4a", 0.0236, 0.1834, 0.2649], ["C", "4a", 0.0495, 0.3139, 0.8623], ["C", "4a", 0.1159, 0.4118, 0.0439], ["C", "4a", 0.1802, 0.1054, 0.8728], ["C", "4a", 0.2164, 0.2675, 0.9149], ["C", "4a", 0.2685, 0.1889, 0.8478], ["C", "4a", 0.2813, 0.3663, 0.1003], ["C", "4a", 0.3197, 0.1918, 0.7119], ["C", "4a", 0.331, 0.2945, 0.0344], ["C", "4a", 0.3617, 0.2787, 0.6578], ["C", "4a", 0.4766, 0.1761, 0.8277], ["H", "4a", 0.0447, 0.3861, 0.3538], ["H", "4a", 0.1069, 0.0209, 0.5221], ["H", "4a", 0.141, 0.1571, 0.2249], ["H", "4a", 0.2379, 0.3222, 0.6365], ["H", "4a", 0.2628, 0.1395, 0.6455], ["H", "4a", 0.3709, 0.3875, 0.1926], ["H", "4a", 0.3694, 0.0769, 0.3839], ["H", "4a", 0.408, 0.268, 0.5659], ["H", "4a", 0.3864, 0.4881, 0.4161], ["H", "4a", 0.441, 0.4562, 0.5857], ["H", "4a", 0.4621, 0.2594, 0.0749], ["H", "4a", 0.456, 0.2076, 0.2713], ["H", "4a", 0.4718, 0.3671, 0.822], ["O", "4a", 0.0884, 0.1101, 0.972], ["O", "4a", 0.1009, 0.2538, 0.3526], ["O", "4a", 0.1892, 0.0392, 0.8108], ["Br", "4a", 0.0505, 0.4882, 0.6323]], "relaxed_in": "r²SCAN+rVV10", "before_relaxation": {"source": "a measured one from the Crystallography Open Database", "space_group": "Cc", "cell": {"a": 7.273, "b": 15.57, "c": 10.573, "beta": 102.54}, "sites": [["C", "4a", 0, 0.0319, 0], ["C", "4a", 0.0017, 0.3854, 0.9277], ["C", "4a", 0.0211, 0.185, 0.268], ["C", "4a", 0.0526, 0.3133, 0.8651], ["C", "4a", 0.1169, 0.41, 0.0441], ["C", "4a", 0.1795, 0.1056, 0.8742], ["C", "4a", 0.2159, 0.2672, 0.9169], ["C", "4a", 0.2672, 0.1889, 0.8504], ["C", "4a", 0.2783, 0.3649, 0.099], ["C", "4a", 0.3159, 0.1915, 0.7152], ["C", "4a", 0.3269, 0.294, 0.0345], ["C", "4a", 0.3585, 0.2784, 0.663], ["C", "4a", 0.4695, 0.1754, 0.8297], ["H", "4a", 0.0238, 0.3837, 0.3418], ["H", "4a", 0.0963, 0.0127, 0.5237], ["H", "4a", 0.1211, 0.1615, 0.2276], ["H", "4a", 0.2468, 0.3163, 0.6502], ["H", "4a", 0.2726, 0.1436, 0.6529], ["H", "4a", 0.3546, 0.3823, 0.1796], ["H", "4a", 0.3909, 0.0832, 0.3914], ["H", "4a", 0.3975, 0.272, 0.5795], ["H", "4a", 0.4068, 0.4863, 0.4232], ["H", "4a", 0.4375, 0.4587, 0.5722], ["H", "4a", 0.4382, 0.263, 0.0712], ["H", "4a", 0.4744, 0.2048, 0.2856], ["H", "4a", 0.4743, 0.3617, 0.8162], ["O", "4a", 0.0878, 0.1111, 0.9718], ["O", "4a", 0.0942, 0.2547, 0.3544], ["O", "4a", 0.1892, 0.0404, 0.8147], ["Br", "4a", 0.0523, 0.4909, 0.6315]]}}, "values": {"formation_energy_eV_per_atom": -0.18, "energy_above_hull_meV_per_atom": 243, "cohesive_energy_eV_per_atom": 4.87, "band_gap_eV": 4.01, "gap_is_direct": false, "least_direct_gap_eV": 4.06, "density_g_per_cm3": 1.77, "volume_Å3_per_atom": 9.32, "magnetic_order": "none", "covalent_groups_of_non_metals_per_formula_unit": {"C13H13BrO3": 1}, "dimensions_of_bonding": 0, "is_polar": true, "nearest_neighbours_Å": {"C–H": 1.08, "C–O": 1.22, "C–C": 1.39, "C–Br": 1.91}, "neighbours": {"C1": "3 H at 1.09 Å and 1 O at 1.44 Å", "C2, C4, C9 and C11": "1 H at 1.08 Å and 2 C at 1.39 Å (C–C–C 118 to 121°)", "C3": "2 H at 1.09 Å (109° apart), 1 O at 1.45 Å and 1 C at 1.53 Å (O–C–C 107°)", "C5": "2 C at 1.39 Å (122° apart) and 1 Br at 1.91 Å", "C6": "2 O at 1.22 and 1.34 Å (123° apart) and 1 C at 1.48 Å", "C7": "3 C (2 at 1.39 and 1 at 1.49 Å)", "C8": "4 C at 1.48 to 1.56 Å", "C10": "1 H at 1.08 Å and 3 C (1 at 1.47, 1 at 1.51 and 1 at 1.54 Å)", "C12": "2 H at 1.09 Å (108° apart) and 2 C at 1.51 and 1.53 Å (C–C–C 104°)", "C13": "1 H at 1.08 Å, 1 O at 1.39 Å and 2 C at 1.47 and 1.56 Å", "H1, H2, H3, H4, H5, H6, H7, H8, H9, H10, H11, H12 and H13": "1 C at 1.08 to 1.09 Å", "O1 and O2": "2 C at 1.34 to 1.45 Å (109 to 115° apart)", "O3": "1 C at 1.22 Å", "Br": "1 C at 1.91 Å"}, "lowest_mixture_of_other_formulas": [{"formula": "C", "share_of_atoms": 0.383}, {"formula": "(H3O)Br·2H2O", "space_group": "Cc", "share_of_atoms": 0.367, "formation_energy_eV_per_atom": -0.978, "structure_is_from": "the Materials Project"}, {"formula": "CH4", "space_group": "I-43m", "share_of_atoms": 0.25, "formation_energy_eV_per_atom": -0.258, "structure_is_from": "the Materials Project"}], "energy_above_that_mixture_meV_per_atom": 243}, "measured": ["Measured at 90 K: a = 7.273 Å, b = 15.570 Å, c = 10.573 Å and β = 102.54° (Journal of Organic Chemistry, 2006; COD 4021798). The relaxed volume is 4.3% smaller. In the measured cell, the relaxed fractional coordinates put every atom but H within 0.06 Å of its measured place, and every H within 0.20 Å. A measured place of H is often rough, above all where it was found with X-rays, which hardly see H and put it too near the atom that it is bonded to."], "notes_on_the_results": {"notes": ["DFT reaches this structure both by itself and after a learned potential has taken the relaxation's first steps. No distortion of lower symmetry was looked for, except any that an order of spins or orbitals brings, so the crystal may be unstable against one.", "The strongest bonds, judged by their lengths, form separate C₁₃H₁₃O₃Br groups, and the shortest contact between those is H–H at 2.20 Å. Between atoms other than H it is C–C at 3.26 Å.", "No moments survive from a start with parallel spins.", "The band gap is indirect, from a point near k = (0.45, 0, 0.27) to Γ. The least direct gap lies at Γ. Here k is in the reciprocal axes of the conventional cell."]}, "run_times": {"relaxation_and_ground_state": ["The learned potential PET-MAD, first guess at the structure, which DFT may not use (60 atoms): 30 s on 4 vCPUs (AMD EPYC).", "r²SCAN+rVV10 single point, 2 runs (60 atoms, spin-polarised): 9 s (18 k-points) and 15 s (24 k-points) on 16 vCPUs (AMD EPYC).", "r²SCAN+rVV10 relaxation, 4 runs (60 atoms): from 16 s (12 k-points, 6 steps) to 29 s (80 k-points, 2 steps) on 16 vCPUs (Intel Xeon), summing to 99 s.", "r²SCAN+rVV10 single point with band energies, 2 runs (60 atoms, 24 k-points): 23 s (bands at 23 k-points) and 36 s (bands at 46 k-points) on 16 vCPUs (Intel Xeon).", "Together these used 51 vCPU-minutes."]}}